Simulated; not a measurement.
{"formula": "BN", "space_group": "P6_3/mmc", "property": "point defect", "of": {"defect": "interstitial Li"}, "method": {"name": "HSE06 supercell at one k-point, with the atoms held where r²SCAN+rVV10 left them after a search in PBEsol, and corrected for its size", "program": "VASP 6.6.1, with our DFT code for the band gap and the permittivities, and pydefect 0.10.1 for the correction"}, "notes": ["Charges from +1 to −1 were calculated, in a supercell of 96 atoms whose images lie 10.0 Å apart. There, at one mean-value k-point, away from Γ, VASP relaxed four defect structures with PBEsol, and then, with r²SCAN+rVV10, the best at each charge that the defect held. A relaxation stops, often at its first step in the second functional, once it is predicted to gain under 4 meV more in the first or 8 meV in the second, and that gain is counted. One that runs out of steps may have up to 50 meV left. The size correction (after Kumagai and Oba) uses a static permittivity of 3.0 to 6.3 by axis.", "Only its likeliest places were calculated, so a lower one may have been missed. Only the nearest neighbours are listed, so longer bonds may be left out.", "The remaining notes are on the crystal's structure and ground state.", "A crystal with this formula and space group has been made, but this one began from another, predicted structure, and needn't have the same arrangement of atoms.", "The gap in r²SCAN+rVV10 is typically 20 to 30% too narrow, by our tests."], "caution": "Some of these results are doubtful; see the notes after them.", "values": {"host_band_gap_eV": 4.87, "stable_charges": [1, 0], "further_charges_may_be_stable": true, "transition_levels": [{"charges": "+1/0", "above_valence_band_eV": null, "below_conduction_band_eV": null}]}, "structure": {"cell": {"a": 2.5, "c": 6.587}, "sites": [["B", "2b", 0, 0, 0.25], ["N", "2c", "1/3", "2/3", 0.25]], "relaxed_in": "r²SCAN+rVV10", "starting_structure": "a calculated one from the Alexandria database"}, "ground_state": {"method": "r²SCAN+rVV10", "program": "our DFT code", "energy_above_hull_meV_per_atom": 0, "magnetic_order": "none"}, "notes_on_the_results": {"notes": ["The perfect crystal gains by a distortion that a defect or a carrier set off in another calculation, so it is probably unstable at 0 K, and these numbers are for the undistorted form.", "VASP then ran HSE06 on two of the defect's structures and on the perfect cell, with the atoms held. Those are the states that were stable in r²SCAN or might become so, and the hybrid hasn't tested any other charge. The valence-band top is the perfect cell's highest level, moved by r²SCAN's step from its k-point to the true top, and the gap of 4.9 eV is HSE06's by our DFT code.", "As the Fermi level rises through the gap, the defect's charge goes from +1 to 0. (+1/0) isn't settled: at a charge of 0, the study in r²SCAN, with self-interaction taken out, traps its electron, and the hybrid binds it less than that study does, and by under 0.6 eV if at all, on a structure from that study. It isn't known whether the defect can turn negative.", "Counting from the valence-band top, the study from r²SCAN+rVV10's energies, in the same gap, has (+1/0) at 4.01 eV. That study's energy at a charge of 0 isn't plain r²SCAN's, whose self-interaction tends to spread a carrier. The trapped electron's energy is taken from its orbital, as calculated in the same structure without that carrier. Not all of that study's levels are settled.", "At a charge of +1, it has 4 N at 1.98 to 2.17 Å and 3 B at 2.24 Å.", "With self-interaction taken out, the study in r²SCAN traps an electron 0.86 eV from the conduction-band bottom, at a charge of 0. Methods can differ by half an eV or more on such a carrier, even on one structure.", "These further numbers aren't settled. A state at a charge of 0 isn't counted, since a carrier is bound less than in r²SCAN with its self-interaction taken out. If it is counted, then by HSE06's own states, at +1 and 0, (+1/0) lies 0.43 eV below the conduction-band bottom.", "No starting structure put a second electron into the first one's distortion, so a state with two may lie lower than any here, which would deepen its level or add one.", "HSE06 often makes so wide a gap too narrow, by a few tenths of an eV or, in the widest, by over 2 eV, so levels may lie further from one edge or both than is given, and one just inside the true gap may be missed."], "on_the_method": {"known_error": "This sort of defect wasn't checked systematically, but donors' levels deeper than 0.1 eV were 0.3 eV from measured ones on average, and anion vacancies' 0.5 eV."}}, "run_times": {"this_property": ["Our DFT code, r²SCAN single point, 2 runs (4 atoms): 3 s (324 k-points) and 4 s (1,350 k-points) on 4 vCPUs (AMD EPYC).", "Our DFT code, r²SCAN single point with band energies, 4 runs (4 atoms, 324 k-points): from 3 s (bands at 15 k-points) to 5 s (bands at 158 k-points) on 4 vCPUs (AMD EPYC), summing to 15 s.", "Our DFT code, HSE06 single point with band energies (4 atoms, 192 k-points, bands at 5 k-points): 9 s on 16 vCPUs (AMD EPYC).", "Our DFT code, r²SCAN single point with band energies (4 atoms, 720 k-points, bands at 4 k-points): 4 s on 4 vCPUs (AMD EPYC).", "Our DFT code, r²SCAN DFPT Γ-point phonons, permittivity and Born charges with their ground state (4 atoms, 324 k-points, further k-points of its own for the field's response): 11 s on 4 vCPUs (AMD EPYC).", "pydefect, finite-size charge corrections, 10 runs: 3 to 6 s each on 4 vCPUs (AMD EPYC), summing to 41 s.", "Its runs, timed or not, include those on the perfect crystal, and the semilocal search for the defect's structures."]}}